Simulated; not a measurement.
{"formula": "NbS2", "space_group": "P6_3/mmc", "property": "altermagnetism and spin splitting", "method": {"name": "r²SCAN+rVV10", "program": "dft", "known_error": "Its classing of a given order agreed with a second analysis for all 137 antiferromagnets in our tests, so it is as sure as the calculated order and structure."}, "notes": ["These values belong to the calculated collinear order, which may well not be the real one, and another order would have others.", "In the calculated order, spins are parallel out to 3.34 Å, and opposed in all of the Nb–Nb pairs at 5.79 Å and in 2/3 at 6.68 Å. The real crystal's pattern can be another.", "The remaining notes are on the crystal's structure and ground state.", "r²SCAN+rVV10 can choose the wrong magnetic order, or give one to a crystal that really has none."], "caution": "The crystal's structure or ground state is in some doubt; see the notes after the results.", "values": {"is_altermagnet": false, "largest_spin_moment_within_a_sphere_μB": 0.42}, "structure": {"cell": {"a": 3.34, "c": 12.139}, "sites": [["Nb", "2b", 0, 0, 0.25], ["S", "4f", "1/3", "2/3", 0.1216]], "relaxed_in": "r²SCAN+rVV10", "starting_structure": "a calculated one from the Materials Project"}, "ground_state": {"method": "r²SCAN+rVV10", "program": "dft", "energy_above_hull_meV_per_atom": 0, "magnetic_order": "antiferromagnetic"}, "notes_on_the_results": {"notes": ["It isn't an altermagnet, since a translation takes one spin's atoms to the other's, which makes the two spins' bands the same at every k-point. None of the orders that were searched is one.", "The remaining notes are on the crystal's structure and ground state.", "In its magnetic order, a distortion shifts atoms by up to 0.02 Å, which is averaged out in the structure that is given.", "Calculated moments can open a gap as narrow as this crystal's in one that is really a metal, as r²SCAN's do in TaSe₂, though a real gap may also be wider."]}}